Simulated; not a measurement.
{"formula": "TbB6", "space_group": "Pm-3m", "property": "Bader charges", "method": {"name": "r²SCAN, with Bader's analysis of the density", "program": "our DFT code", "known_error": "In our tests on ten compounds of lanthanides with 4f in the core, our DFT code's charge on the lanthanide was 0.03 to 0.08 e higher than VASP's, and no other element's differed by more."}, "notes": ["A Bader charge is not an oxidation state: in a salt it's usually smaller, and in an alloy it also counts how the atoms share the space.", "Our own script averages the atoms' charges, and gives any maximum of the density on a bond between two like atoms of a non-metal or metalloid to those atoms.", "Electrons between the atoms, as in an electride, count as an atom's unless the density has a maximum there.", "The remaining notes are on the crystal's structure and ground state.", "Tb is calculated as trivalent, with its 4f electrons held in the core, so their moment and levels are left out. Its PAW file is pslibrary's, regenerated with an added f projector that was set by agreement with VASP."], "values": {"mean_charges_e": {"Tb": 1.87, "B": -0.31}, "mean_basin_volumes_Å3": {"Tb": 16.4, "B": 8.7}}, "structure": {"cell": {"a": 4.089}, "sites": [["Tb", "1a", 0, 0, 0], ["B", "6f", 0.1989, 0.5, 0.5]], "relaxed_in": "r²SCAN", "starting_structure": "a calculated one from the Materials Project"}, "ground_state": {"method": "r²SCAN", "program": "our DFT code", "energy_above_hull_meV_per_atom": 5, "magnetic_order_without_4f_moments": "none"}, "run_times": {"this_property": ["Our DFT code, r²SCAN single point with Bader charges (7 atoms, 1,372 k-points): 13 s on 4 vCPUs (AMD EPYC)."]}}